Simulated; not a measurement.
{"molecule": "Rh(EtCp)(CO)", "what": "The cross section and rate for the ionisation of carbonyl(ethylcyclopentadienyl)rhodium by electrons, with its polarisability, in the gas", "formula": "C8H9ORh", "ligands": {"EtCp": "ethylcyclopentadienyl", "CO": "carbonyl"}, "about": "Each species is calculated as one molecule in vacuum, in its lowest form found. Molecules are chosen to fill series, and some have never been made.", "series": ["The ions of M(EtCp)(CO), in the gas", "The ions of Rh(CO)X, in the gas", "The ions of Rh(EtCp)L (L neutral), in the gas", "The ions of Rh(EtCp)(CO)ₙ, in the gas"], "method": {"structure": "The lowest form found of the neutral, a singlet, from starts that the learned potential OrbMol-v2 proposed. It was relaxed in ωB97X-D3(BJ), in PySCF.", "cross_section": "The binary-encounter-Bethe (BEB) model of Kim and Rudd (Phys. Rev. A 50, 3954), a formula with no fitted constant, on the binding and kinetic energies of Hartree–Fock orbitals from PySCF 2.15.1. Those are in def2-TZVP. The level with the largest share (88%) of the orbital that ωB97X-D3(BJ)'s ion lacks is moved to ωB97M-V's vertical ionisation energy, as is any that lies above that, and the others keep Hartree–Fock's energies, which are often too deep. The rates depend strongly on those levels, so they're rougher than the peak. It's the total over all the ions that a collision gives, but leaves out excitation followed by autoionisation. Orbitals of like energies are listed together. Atoms beyond Ne have that basis uncontracted, and SBKJC core potentials, after Huo and Kim (Chem. Phys. Lett. 319, 576). Ionisation from those cores is left out.", "on_G₀W₀'s_levels": "The same sum, on ωB97X-D3(BJ)'s orbitals in that basis, with their binding energies from PySCF's G₀W₀ (density-fitted, by analytic continuation), and with no level moved. Each estimates a band of the photoelectron spectrum, without spin–orbit coupling, though beyond about 20 eV a real band often breaks up into satellites. Levels that DFT puts deeper than 40 eV only keep DFT's energies, and are marked so. A level's make-up is Löwdin's, in the free atoms' orbitals.", "dipole_and_polarisability": "ωB97M-V without its VV10 term, in PySCF, with all electrons in x2c-TZVPPall and diffuse functions. The polarisability is the electronic part alone, from the dipole in small static fields."}, "checks_against_measurements": ["On 1 measured peak cross section of a transition metal's compound, BEB on Hartree–Fock's levels is off by 0.30 Å² (2.0%), but that is too few to judge. BEB on G₀W₀'s levels is off by 9.7%.", "The rates, and the cross sections away from the peak, aren't checked.", "On 23 measured first photoelectron bands of transition metals' compounds (mostly closed shells), G₀W₀ is off by a mean of 0.25 eV (2.6%) and at most 0.7 eV, which passes the limit of 5% that was set beforehand. Their deeper levels aren't checked.", "On 16 measured polarisabilities (of hydrides, halides, three metallocenes and OsO4), ωB97M-V is off by a mean of 0.31 Å³ (3.6%), which passes the limit of 6% that was set beforehand, as do its trends. It had no case like this one, so this counts as unchecked."], "doubts": ["Some of these results are doubtful; see the notes after them."], "vertical_ionisation_energy_eV": {"ωB97M-V": 6.78, "PBE0-D3(BJ)": 6.71, "r²SCAN-D4": 6.68, "B2GP-PLYP-D3(BJ)": 6.85}, "Hartree–Fock_orbitals_[binding_eV,kinetic_eV,electrons]": [[7.2, 43.1, 2, "moved to the ionisation energy"], [9.1, 43.8, 2], [10.3, 61.9, 2], [10.6, 70.2, 2], [11.4, 58.0, 2], [11.4, 64.3, 2], [13.2, 32.3, 2], [13.4, 35.3, 4], [14.4, 31.5, 2], [14.5, 35.1, 2], [15.0, 33.6, 2], [15.7, 32.6, 4], [16.5, 37.5, 2], [17.0, 46.9, 4], [17.6, 48.4, 2], [18.7, 31.5, 2], [19.9, 33.0, 2], [20.3, 35.2, 2], [21.5, 67.3, 2], [23.0, 36.0, 2], [25.7, 39.8, 2], [26.5, 41.5, 2], [28.6, 36.3, 2], [32.0, 38.2, 2], [40.3, 77.1, 2], [63.8, 64.7, 6], [101.2, 43.1, 2], [306.2, 436.0, 16], [561.4, 794.4, 2]], "BEB_cross_section_Å²": {"8 eV": 0.332, "10 eV": 0.988, "12 eV": 2.01, "15 eV": 4.1, "20 eV": 8.7, "30 eV": 16.0, "50 eV": 22.3, "70 eV": 23.9, "100 eV": 23.6, "200 eV": 19.1, "500 eV": 11.5, "1000 eV": 7.0}, "its_peak": {"eV": 78, "Å²": 24.0}, "BEB_rate_coefficient_for_Maxwellian_electrons_m³_per_s": {"kT = 2 eV": {"value": 1.3e-15, "with_the_methods'_highest_and_lowest_ionisation_energies": [1.2e-15, 1.3e-15]}, "kT = 3 eV": {"value": 7e-15, "with_the_methods'_highest_and_lowest_ionisation_energies": [6.8e-15, 7.2e-15]}, "kT = 5 eV": {"value": 3.6e-14, "with_the_methods'_highest_and_lowest_ionisation_energies": [3.5e-14, 3.6e-14]}, "kT = 10 eV": {"value": 1.7e-13, "with_the_methods'_highest_and_lowest_ionisation_energies": [1.7e-13, 1.7e-13]}}, "on_G₀W₀'s_levels": {"G₀W₀_levels_[binding_eV,kinetic_eV,electrons,make-up]": [[6.7, 51.7, 2, "54% C 2p, 38% Rh 4d"], [7.8, 62.2, 2, "75% Rh 4d"], [8.5, 68.7, 2, "86% Rh 4d"], [9.2, 63.1, 2, "68% Rh 4d, 22% C 2p"], [9.6, 51.4, 2, "45% Rh 4d, 43% C 2p"], [10.1, 49.0, 2, "51% C 2p, 42% Rh 4d"], [12.5, 34.5, 6, "69% C 2p, 26% H 1s"], [13.3, 34.9, 4, "75% C 2p"], [13.8, 33.1, 2, "77% C 2p"], [14.2, 34.8, 2, "66% C 2p, 26% H 1s"], [14.6, 33.8, 2, "67% C 2p, 21% H 1s"], [14.9, 49.8, 4, "54% O 2p, 35% C 2p"], [15.2, 46.5, 2, "37% C 2p, 25% O 2p"], [15.6, 36.0, 2, "53% C 2p"], [17.0, 32.8, 2, "60% C 2p, 21% H 1s"], [17.8, 35.3, 2, "48% C 2p, 23% H 1s"], [18.1, 39.3, 2, "46% C 2p, 24% C 2s"], [18.2, 59.5, 2, "32% O 2p, 26% C 2s"], [20.5, 36.8, 2, "37% C 2s, 32% C 2p"], [22.6, 41.6, 4, "54% C 2s, 29% C 2p"], [24.8, 37.2, 2, "59% C 2s, 20% C 2p"], [27.1, 38.8, 2, "64% C 2s, 24% C 2p"], [33.7, 78.2, 2, "58% O 2s"], [55.8, 65.2, 4, "99% Rh 4p", "DFT's"], [56.8, 64.8, 2, "97% Rh 4p", "DFT's"], [89.4, 43.8, 2, "96% Rh 4s", "DFT's"], [280.3, 435.5, 16, "99% C 1s", "DFT's"], [524.4, 793.7, 2, "100% O 1s", "DFT's"]], "BEB_cross_section_Å²": {"8 eV": 0.345, "10 eV": 1.43, "12 eV": 2.97, "15 eV": 5.88, "20 eV": 11.7, "30 eV": 20.1, "50 eV": 26.9, "70 eV": 28.3, "100 eV": 27.7, "200 eV": 22.2, "500 eV": 13.1, "1000 eV": 8.0}, "its_peak": {"eV": 74, "Å²": 28.4}, "BEB_rate_coefficient_for_Maxwellian_electrons_m³_per_s": {"kT = 2 eV": 1.8e-15, "kT = 3 eV": 9.7e-15, "kT = 5 eV": 4.8e-14, "kT = 10 eV": 2.1e-13}, "agreement": "Its first level, at 6.69 eV, is 1% below ωB97M-V's vertical ionisation energy. Its peak is 18% above that on Hartree–Fock's levels, and its rate at kT = 3 eV is 39% above theirs."}, "in_ωB97M-V": {"dipole_moment_D": 1.95, "mean_polarisability_Å³": 18.8}, "atoms_in_ωB97X-D3(BJ)_Å": "Rh 0.000 0.000 0.000; C -0.078 -1.249 1.867; C -0.139 -2.015 0.619; C -1.258 -2.956 0.260; C -1.342 -3.315 -1.222; C 1.165 -1.948 -0.007; C 1.912 -1.006 0.726; C 1.166 -0.611 1.906; H -0.875 -1.185 2.606; H -1.121 -3.877 0.856; H -2.208 -2.513 0.599; H -1.478 -2.415 -1.841; H -2.188 -3.993 -1.410; H -0.427 -3.824 -1.565; H 1.481 -2.475 -0.905; H 2.919 -0.663 0.482; H 1.517 0.078 2.674; C -1.614 0.240 -0.863; O -2.624 0.375 -1.399", "notes_on_the_results": {"doubts": ["The triplet of Rh(EtCp)(CO) lies too close to its singlet to be sure of its spin."]}, "run_times": ["ωB97X-D3(BJ) relaxations of a neutral species, with its vibrations, and its single points in four functionals and with spin–orbit coupling, and its ions at that structure, its Hartree–Fock orbitals and its dipole in small fields, in PySCF (19 atoms): 1,472 s on 16 vCPUs (AMD EPYC).", "a repeat of a neutral's Hartree–Fock orbitals, in PySCF (19 atoms): 21 s on 16 vCPUs (AMD EPYC).", "ωB97X-D3(BJ) single points of a neutral and its cation, with the neutral's Hartree–Fock orbitals and G0W0 levels, in PySCF (19 atoms): 137 s on 16 vCPUs (AMD EPYC)."]}